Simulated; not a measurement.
{"formula": "Ba6P3N", "space_group": "R-3", "property": "effective masses", "method": {"name": "r²SCAN+rVV10 without spin–orbit coupling or phonons, as the bare bands' conductivity masses, averaged over each edge's carriers at 300 K", "program": "The DFT code and BoltzTraP2 26.3.1", "known_error": "We have no test on bands as narrow as its holes', whose masses depend strongly on the functional, and whose real carriers often hop as small polarons, while in our tests the electrons' masses of 12 semiconductors were 8% off HSE06's."}, "notes": ["A carrier's mass is the harmonic mean over directions.", "The distance to the next band is the least at one k-point, among the states within 0.1 eV of the edge.", "A density-of-states mass gives the effective density of states at 300 K, and can lie under the conductivity mass where a band isn't parabolic.", "Coordinates of k are in the reciprocal axes of the conventional cell."], "caution": "The crystal's structure or ground state is in some doubt; see the notes after the results.", "values": {"electron_mass_mₑ": 0.36, "electron_masses_by_direction_mₑ": {"in the ab plane": 0.35, "along c": 0.37}, "electron_density_of_states_mass_mₑ": 0.34, "effective_density_of_conduction_states_at_300_K_per_cm3": 5e+18, "conduction_bottom_at": "Γ", "distance_to_the_next_conduction_band_eV": 0.37, "hole_mass_mₑ": 13, "hole_masses_by_direction_mₑ": {"in the ab plane": 11, "along c": 18}, "hole_density_of_states_mass_mₑ": 10, "effective_density_of_valence_states_at_300_K_per_cm3": 8e+20, "valence_top_at": "zone-boundary point k = (0.5, 0.5, 0)", "distance_to_the_next_valence_band_eV": 0.03}, "structure": {"cell": {"a": 13.417, "c": 13.968}, "sites": [["Ba", "18f", 0.0356, 0.1983, 0.3981], ["Ba", "18f", 0.0354, 0.1927, 0.902], ["P", "18f", 0.0531, 0.2714, 0.1773], ["N", "3a", 0, 0, 0], ["N", "3b", 0, 0, 0.5]], "relaxed_in": "r²SCAN+rVV10", "starting_structure": "a calculated one from the Alexandria database"}, "ground_state": {"method": "r²SCAN+rVV10", "program": "dft", "energy_above_hull_meV_per_atom": 70, "magnetic_order": "none"}, "notes_on_the_results": {"notes": ["The remaining notes are on the crystal's structure and ground state.", "At its size, the gap in r²SCAN+rVV10 is typically 20 to 40% too narrow, by our tests, and can be under half the real one."]}, "run_times": {"this_property": ["r²SCAN+rVV10 single point with band energies, 6 runs (20 atoms, 54 k-points): from 11 s (bands at 15 k-points) to 76 s (bands at 320 k-points) on 16 vCPUs, summing to 4.0 min.", "BoltzTraP2, band interpolation and Boltzmann transport (20 atoms, 10 bands, 312 irreducible k-points): 12 s on 4 vCPUs (Intel Xeon).", "Together these used 64 vCPU-minutes."]}}